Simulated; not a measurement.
{"material": "amorphous SiO₂/largely crystalline HfO₂ with an oxide layer of 75% Th and 25% Ba", "family": "dipole layers between amorphous silica and largely crystalline hafnia", "design": {"dopant": "Th", "codopant": "Ba", "share": 25}, "added_cations_1e14_per_cm2": {"Ba": 1.81, "Th": 5.44}, "method": "Learned potentials made this structure. NEP89 quenched the two films, and PET-MAD relaxed them, and then, with every mass set to 25 u, melted the middle of the stack at 5000 K, held it at 3200 K for 4.5 ps, cooled it to 1400 K in 9 ps and then to 100 K, and relaxed it. r²SCAN at 500 eV (PAW, Γ point, dipole correction) then relaxed it for up to 12 steps, towards 0.12 eV/Å. Atoms tagged 0 stayed where the potentials put them, and those tagged 2 moved as one body. The undoped stacks' and crystalline oxides' values were calculated beforehand in the DFT code, with the same PAW files. A threshold shift is the vacuum step of a blank, which is the same stack with a layer of HfO₂, less this stack's.", "check_against_measurements": "This method missed its check: for six elements, differences between mean shifts were 0.32 V off, where 0.25 was allowed and predicting no change gives 0.44. That supports a large change's direction, and not its size. The other quantities are unchecked. No measured shift was compared for Ba. No measured shift was compared for Th.", "limits": "There is no silicon channel, gate metal or fixed charge, and the layer was put at the interface by hand. The potentials have no explicit long-range electrostatics. PET-MAD's energies favour large dipoles more than r²SCAN's do, so it probably exaggerates differences between layers. The slab's free faces can set its gap. The melt's height is fixed by an assumed volume for each oxide, which the added thickness mostly repeats.", "note": "This is one small glass. Its step scatters from glass to glass by 0.6 to 1.2 V, depending on the layer, so only the mean of many is a prediction. A state's shares are as the DFT code divides it among the atoms, and another division would give other shares.", "zero_of_the_shifts": "The blank only adds HfO₂ to HfO₂, which should shift nothing, yet its vacuum step lies 0.26 ± 0.05 V from that of the stack with no layer, for an unknown cause. So the zero of these shifts is unsure by about that much, and those from the blank were mostly more negative than the measured ones.", "threshold_shift_of_all_cells_V": {"mean": -0.793, "standard_error": 0.072, "cells": 128, "mean_from_the_stack_with_no_layer": -0.529}, "r2SCAN": {"vacuum_step_hafnia_less_silica_eV": -1.464, "slab_gap_eV": 4.2, "highest_filled_state_shares": {"O": 0.94, "Si": 0.01, "Hf": 0.02, "Th": 0.03, "Ba": 0.0}, "lowest_empty_state_shares": {"O": 0.4, "Si": 0.0, "Hf": 0.59, "Th": 0.01, "Ba": 0.0}, "threshold_shift_V": 0.112, "largest_force_left_eV_per_angstrom": 0.068, "dopants": {"Ba": {"effective_coordination_number": 5.27, "oxygen_bond_angstrom": 2.715, "share_of_its_oxygens_on_Si": 0.3, "share_of_its_oxygens_on_Hf": 0.9}, "Th": {"effective_coordination_number": 5.81, "oxygen_bond_angstrom": 2.344, "share_of_its_oxygens_on_Si": 0.42, "share_of_its_oxygens_on_Hf": 0.5}}, "Si_O_Si_bridges": 40, "oxygens_on_one_Si": 16, "O_O_bonds": 0}, "structure_from_the_learned_potentials": {"cell_angstrom": [10.5, 10.5, 30.0], "elements": "O O O O Si O O Si O Si O Si O O O O O Si Si O O Si Si Si O Si O O O Si O O O Si Si O O O Si O Si O O Si O Si O O Si O O O O O Si O O O O O O Si O Si Si O O O Si O O Si O O Hf O O O O O Hf O Hf Hf O O O Hf Hf O Hf Hf O O Hf Hf O O O O O O O O O Hf O O Hf Hf O O O O O O O Hf O O O Hf Hf Hf O Hf Hf O O O Hf O O O Hf O O O Hf O Hf O Hf O Th Th Th O O O O O Th Th O Th O O O Ba O O O O O Ba", "tags": "1110101011001110101010100111111101010000011100000000000110011100111100011122121222121121222221111111221212212122121121211121112222122112211121221111111111111111111111", "positions_angstrom": [[0.969, 4.616, 13.25], [8.072, 8.248, 9.927], [9.872, 2.127, 12.048], [5.884, 2.443, 5.631], [0.09, 0.89, 11.202], [0.564, 1.267, 5.546], [7.813, 3.798, 11.981], [8.22, 1.629, 8.431], [8.81, 5.898, 9.247], [4.324, 5.144, 10.351], [4.979, 0.571, 7.396], [3.121, 4.092, 7.814], [5.27, 3.769, 10.31], [0.248, 8.464, 10.03], [1.393, 0.549, 12.038], [8.508, 2.124, 5.391], [9.393, 10.414, 10.773], [9.2, 8.319, 6.008], [1.353, 7.75, 9.094], [8.0, 7.351, 5.402], [5.574, 1.059, 9.879], [5.835, 0.018, 8.649], [9.351, 8.798, 10.84], [1.862, 1.843, 8.908], [3.276, 1.653, 5.762], [4.351, 7.759, 9.201], [8.296, 2.155, 9.938], [3.262, 4.934, 9.171], [9.219, 8.505, 12.406], [0.085, 5.995, 13.068], [10.091, 3.985, 10.317], [0.921, 6.162, 9.206], [7.012, 6.582, 7.679], [10.158, 5.565, 10.051], [3.934, 6.487, 6.301], [2.84, 8.045, 9.741], [9.583, 1.3, 7.628], [5.411, 6.386, 5.606], [4.66, 1.943, 6.581], [0.157, 7.94, 5.359], [6.974, 6.236, 6.078], [10.12, 2.08, 16.236], [3.126, 2.068, 9.935], [8.938, 3.101, 11.088], [1.915, 0.639, 7.817], [9.534, 1.0, 6.024], [1.792, 3.168, 7.946], [2.84, 7.321, 5.442], [8.152, 7.243, 8.639], [7.395, 0.229, 8.243], [2.162, 9.77, 5.556], [4.149, 7.168, 7.742], [7.429, 4.682, 5.76], [3.195, 5.057, 6.526], [1.643, 8.293, 5.938], [4.522, 2.128, 12.103], [5.059, 6.584, 10.101], [9.048, 9.944, 5.757], [7.467, 2.858, 7.673], [1.144, 7.173, 13.469], [3.729, 5.119, 11.838], [4.662, 2.216, 10.497], [4.41, 3.12, 7.67], [1.981, 0.748, 6.171], [4.148, 0.61, 18.111], [0.606, 1.609, 9.836], [5.333, 9.053, 9.105], [4.196, 1.894, 17.094], [7.337, 3.072, 6.065], [9.196, 7.953, 7.611], [1.437, 8.235, 7.536], [0.501, 0.909, 15.493], [7.569, 8.637, 15.073], [3.962, 3.289, 20.985], [2.238, 0.524, 24.213], [0.485, 6.922, 24.637], [5.806, 8.104, 19.203], [2.241, 9.77, 22.629], [7.593, 8.463, 20.99], [5.738, 9.778, 22.625], [9.237, 0.525, 24.211], [5.738, 7.251, 22.826], [9.295, 9.804, 20.382], [5.738, 0.528, 24.21], [2.115, 3.575, 18.555], [7.544, 0.456, 20.707], [5.738, 2.001, 22.82], [9.431, 8.329, 14.415], [7.489, 8.364, 23.109], [7.488, 4.482, 24.582], [5.737, 5.777, 24.214], [0.489, 3.11, 23.111], [3.989, 4.481, 24.586], [0.518, 3.706, 20.907], [7.791, 7.176, 19.075], [3.095, 5.11, 17.512], [5.529, 0.633, 19.088], [3.949, 7.007, 17.552], [9.03, 8.642, 18.837], [7.293, 6.488, 17.24], [0.488, 4.48, 24.582], [9.238, 7.246, 22.816], [0.459, 8.663, 21.034], [7.491, 6.924, 24.636], [7.348, 3.215, 20.837], [7.489, 3.114, 23.108], [2.238, 7.243, 22.823], [10.042, 10.346, 14.711], [3.987, 8.362, 23.113], [9.099, 4.549, 20.438], [7.488, 9.732, 24.584], [0.486, 9.73, 24.58], [7.061, 2.383, 17.411], [2.238, 1.993, 22.822], [2.218, 8.589, 19.002], [3.988, 8.962, 20.94], [3.986, 6.923, 24.641], [7.622, 1.861, 19.224], [9.239, 1.996, 22.822], [9.183, 3.225, 18.955], [4.187, 5.928, 20.793], [2.371, 4.435, 20.492], [3.987, 3.114, 23.111], [5.61, 4.541, 20.492], [5.54, 6.088, 13.917], [2.028, 9.865, 20.532], [2.237, 5.774, 24.215], [5.737, 4.529, 22.627], [3.987, 1.673, 24.637], [3.989, 9.732, 24.586], [5.478, 3.296, 16.693], [7.487, 1.675, 24.635], [9.235, 9.774, 22.626], [9.083, 0.666, 18.677], [5.982, 9.669, 20.519], [9.239, 4.523, 22.625], [0.488, 1.671, 24.64], [7.268, 5.702, 20.418], [3.839, 7.436, 19.496], [5.078, 4.282, 18.554], [9.238, 5.776, 24.209], [0.482, 0.641, 20.385], [0.489, 8.36, 23.108], [2.24, 4.522, 22.63], [5.801, 4.024, 13.044], [5.77, 7.307, 15.812], [2.092, 8.486, 16.659], [10.12, 6.184, 11.53], [9.484, 5.957, 19.173], [3.595, 3.703, 14.039], [9.341, 6.205, 14.105], [2.304, 5.983, 19.215], [2.168, 2.575, 12.8], [0.6, 1.832, 18.445], [1.86, 5.736, 16.151], [3.004, 5.94, 14.023], [4.085, 9.761, 17.24], [1.654, 1.584, 14.609], [2.856, 0.743, 19.146], [9.721, 5.281, 16.573], [6.351, 2.984, 14.889], [0.051, 7.91, 16.049], [1.23, 0.186, 16.788], [4.577, 5.029, 16.086], [3.65, 7.884, 15.05], [7.756, 0.862, 15.416]]}, "structure_after_r2SCAN": {"cell_angstrom": [10.5, 10.5, 30.0], "elements": "O O O O Si O O Si O Si O Si O O O O O Si Si O O Si Si Si O Si O O O Si O O O Si Si O O O Si O Si O O Si O Si O O Si O O O O O Si O O O O O O Si O Si Si O O O Si O O Si O O Hf O O O O O Hf O Hf Hf O O O Hf Hf O Hf Hf O O Hf Hf O O O O O O O O O Hf O O Hf Hf O O O O O O O Hf O O O Hf Hf Hf O Hf Hf O O O Hf O O O Hf O O O Hf O Hf O Hf O Th Th Th O O O O O Th Th O Th O O O Ba O O O O O Ba", "tags": "1110101011001110101010100111111101010000011100000000000110011100111100011122121222121121222221111111221212212122121121211121112222122112211121221111111111111111111111", "positions_angstrom": [[1.112, 4.51, 13.285], [8.086, 8.24, 9.944], [9.956, 2.144, 12.023], [5.884, 2.443, 5.631], [0.131, 0.853, 11.232], [0.564, 1.267, 5.546], [7.898, 3.792, 11.959], [8.22, 1.629, 8.431], [8.828, 5.915, 9.262], [4.371, 5.127, 10.358], [4.979, 0.571, 7.396], [3.121, 4.092, 7.814], [5.308, 3.749, 10.291], [0.253, 8.435, 10.03], [1.433, 0.502, 12.066], [8.508, 2.124, 5.391], [9.409, 10.375, 10.884], [9.2, 8.319, 6.008], [1.359, 7.733, 9.089], [8.0, 7.351, 5.402], [5.576, 1.046, 9.88], [5.835, 0.018, 8.649], [9.374, 8.756, 10.877], [1.862, 1.843, 8.908], [3.276, 1.653, 5.762], [4.356, 7.752, 9.203], [8.303, 2.099, 9.954], [3.289, 4.915, 9.187], [9.311, 8.386, 12.436], [0.219, 5.874, 13.068], [10.1, 3.929, 10.178], [0.938, 6.142, 9.164], [7.012, 6.582, 7.679], [10.189, 5.524, 10.018], [3.934, 6.487, 6.301], [2.844, 8.028, 9.746], [9.583, 1.3, 7.628], [5.411, 6.386, 5.606], [4.66, 1.943, 6.581], [0.157, 7.94, 5.359], [6.974, 6.236, 6.078], [10.38, 1.935, 16.362], [3.129, 2.075, 9.939], [8.997, 3.077, 11.05], [1.915, 0.639, 7.817], [9.534, 1.0, 6.024], [1.792, 3.168, 7.946], [2.84, 7.321, 5.442], [8.152, 7.243, 8.639], [7.395, 0.229, 8.243], [2.162, 9.77, 5.556], [4.149, 7.168, 7.742], [7.429, 4.682, 5.76], [3.195, 5.057, 6.526], [1.643, 8.293, 5.938], [4.571, 2.091, 12.081], [5.078, 6.579, 10.091], [9.048, 9.944, 5.757], [7.467, 2.858, 7.673], [1.267, 7.074, 13.438], [3.805, 5.097, 11.851], [4.676, 2.218, 10.475], [4.41, 3.12, 7.67], [1.981, 0.748, 6.171], [4.434, 0.45, 18.224], [0.626, 1.52, 9.832], [5.334, 9.048, 9.093], [4.48, 1.738, 17.214], [7.337, 3.072, 6.065], [9.196, 7.953, 7.611], [1.437, 8.235, 7.536], [0.733, 0.767, 15.582], [7.839, 8.457, 15.198], [4.252, 3.137, 21.114], [2.531, 0.382, 24.336], [0.779, 6.78, 24.76], [6.106, 7.956, 19.312], [2.535, 9.628, 22.752], [7.886, 8.303, 21.113], [6.032, 9.636, 22.749], [9.53, 0.383, 24.334], [6.032, 7.109, 22.949], [9.579, 9.637, 20.483], [6.031, 0.385, 24.333], [2.383, 3.437, 18.666], [7.834, 0.297, 20.834], [6.031, 1.859, 22.943], [9.673, 8.206, 14.45], [7.783, 8.222, 23.232], [7.782, 4.34, 24.706], [6.031, 5.635, 24.337], [0.783, 2.968, 23.234], [4.283, 4.339, 24.709], [0.817, 3.563, 21.04], [8.069, 7.0, 19.172], [3.377, 4.958, 17.599], [5.816, 0.46, 19.194], [4.261, 6.844, 17.656], [9.298, 8.48, 18.94], [7.563, 6.306, 17.344], [0.782, 4.338, 24.706], [9.532, 7.104, 22.94], [0.75, 8.502, 21.155], [7.785, 6.782, 24.759], [7.644, 3.065, 20.975], [7.782, 2.972, 23.232], [2.532, 7.101, 22.946], [10.247, 10.234, 14.791], [4.28, 8.22, 23.236], [9.393, 4.4, 20.556], [7.782, 9.59, 24.707], [0.78, 9.588, 24.703], [7.348, 2.291, 17.567], [2.532, 1.851, 22.945], [2.518, 8.43, 19.116], [4.281, 8.798, 21.062], [4.28, 6.781, 24.764], [7.917, 1.713, 19.364], [9.533, 1.854, 22.945], [9.492, 3.052, 19.104], [4.5, 5.785, 20.918], [2.668, 4.28, 20.593], [4.281, 2.971, 23.234], [5.894, 4.386, 20.606], [5.694, 5.918, 13.975], [2.318, 9.7, 20.642], [2.531, 5.631, 24.338], [6.031, 4.387, 22.751], [4.281, 1.531, 24.76], [4.283, 9.589, 24.709], [5.761, 3.139, 16.808], [7.781, 1.532, 24.758], [9.529, 9.632, 22.749], [9.348, 0.507, 18.778], [6.275, 9.508, 20.635], [9.533, 4.381, 22.748], [0.782, 1.529, 24.764], [7.556, 5.54, 20.523], [4.146, 7.274, 19.604], [5.326, 4.132, 18.684], [9.531, 5.634, 24.332], [0.766, 0.466, 20.465], [0.783, 8.217, 23.231], [2.534, 4.38, 22.753], [5.928, 3.854, 13.121], [6.021, 7.106, 15.896], [2.372, 8.362, 16.782], [10.232, 6.039, 11.538], [9.77, 5.795, 19.278], [3.74, 3.663, 14.055], [9.519, 6.083, 14.152], [2.621, 5.831, 19.327], [2.276, 2.477, 12.86], [0.865, 1.686, 18.543], [2.137, 5.601, 16.244], [3.156, 5.882, 14.046], [4.378, 9.61, 17.338], [1.877, 1.434, 14.686], [3.143, 0.578, 19.252], [10.023, 5.185, 16.624], [6.543, 2.782, 14.969], [0.337, 7.788, 16.06], [1.472, 0.023, 16.862], [4.863, 4.852, 16.2], [3.887, 7.733, 15.153], [7.987, 0.632, 15.684]]}, "run_times": ["melt and quench of 2 cells with the learned potential PET-MAD, 64 runs (166 atoms): 2,287 to 4,981 s each on 4 vCPUs (AMD EPYC, Intel Xeon).", "r²SCAN relaxation, 128 runs (166 atoms): 161 to 1,592 s each on 16 vCPUs (AMD EPYC, Intel Xeon).", "HSE06 single point, 4 runs (166 atoms): 442 to 631 s each on 16 vCPUs (AMD EPYC)."]}